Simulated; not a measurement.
{"material": "Hf0.25Zr0.75O2 with uncompensated vacancies on 1.56% of the O sites, stress-free", "wanted": "its permittivity, stiffness and piezoelectric constants", "series": ["Hf0.25Zr0.75O2 with n uncompensated anion vacancies, in a cell of 32 formula units, stress-free: the number n changes", "Fluorite oxides with 1 uncompensated anion vacancy, in a cell of 32 formula units, stress-free: the host changes"], "method": "Plane-wave PAW DFT in our DFT code, at 0 K, in a neutral periodic cell of 32 formula units, Zr24Hf8O63, with a smooth cutoff centred at 570 eV (510 in HSE06). Structures were searched with the learned potential PET-MAD, and relaxed on the forces of r²SCAN+rVV10. The cations are in one fixed quasi-random arrangement. Vacancies and guest anions are on the lowest sites that a search of each stress-free phase found. The search for the tetragonal phase leans against forms in which Hf and Zr lose their eighth bond, so such a form can lie lower. The cell's edges are relaxed and its angles held, but for the monoclinic one. Values in r²SCAN, PBEsol, LDA and HSE06 are each relaxed again in that functional, on its own lattice. Gaps are between the last filled and the first empty level on four k-points that include Γ, after a search for lower electronic states. Optical permittivities and Born charges are by perturbation theory, on k-points that our DFT code refines. The ions' harmonic response, the stiffness and the Berry phases are by finite differences on the k-point (¼, ¼, ¼), and in HSE06 on those four points.", "definitions": "Permittivities are relative and at fixed strain, stiffnesses are at fixed field, and piezoelectric constants are the proper ones. All are those of one domain, with no part from moving walls, hopping defects or a change of phase. Axes 1, 2 and 3 are x, y and z, which lie along or near each cell's a, b and c. In the polar phase a is the long axis, and c points along the polarisation as counted from the fluorite structure. The tetragonal phase has a cell like the fluorite's, and its fourfold axis is that of its largest shift, which is usually a. d33f is along c, with the plane across it clamped. A mean is a third of the trace. The effective polar frequency is that at which one vibration with all the Born charges' strength would give the ions' part of the permittivity. The shifts are means along axis 3, for a field or a strain along it, and linearity is tested only there. Coordinations are Hoppe's effective ones.", "known_errors": ["Mean errors of r²SCAN+rVV10 against measurements at room temperature, with marks that were set beforehand: monoclinic and polar fluorites' static permittivity, 17% on 4 values (mark 25%); bulk yttria-stabilised zirconia's static permittivity, 21% on 4 values (mark 20%) and 44% on 1 change with doping, which misses; doped tetragonal and cubic films' static permittivity, 41% on 6 values (mark 25%), which misses; yttria-stabilised zirconia's optical permittivity, 9% on 1 value (mark 10%).", "For HfO2 and its alloys alone, the sizes were off by these amounts: static permittivity −31 to +145% (8 values).", "For ZrO2 and its alloys alone, the sizes were off by these amounts: static permittivity −11 to +27% (6 values); optical permittivity +9% (1 value).", "Laboratories differ by up to about half on these permittivities. Stiffnesses, piezoelectric constants, strained films and uncompensated vacancies weren't checked against measurements.", "Against denser k-meshes, in one or two doped cells, the semilocal permittivities, stiffnesses and e33 moved by 0.2% at most, and the shears' e by under 2%, but the one k-point splits tetragonal HfO2's two equal principal values by up to 6%.", "In 16 polar cells VASP, along our DFT code's patterns of shifts, differed on average by 2.9% in the ions' part of ε33, 3.7% in e33 and 0.6% in C33.", "In 3 doped hafnias, the standard deviation between two or three quasi-random arrangements was 0 to 2% in the monoclinic phase's mean static permittivity, 1 to 5% in the polar one's, 18 to 39% in the tetragonal one's and 7 to 43% in e33.", "In 5 doped zirconias, the standard deviation between two or three quasi-random arrangements was 0 to 1% in the monoclinic phase's mean static permittivity, 1 to 10% in the polar one's, 2 to 7% in the tetragonal one's and 3 to 32% in e33."], "phases": {"polar orthorhombic (Pca2₁)": {"mean_static_permittivity": {"r²SCAN+rVV10": 24.0, "r²SCAN": 24.7, "PBEsol": 25.3, "LDA": 23.7, "HSE06": 23.7}, "static_permittivity_11_22_33": {"r²SCAN+rVV10": [20.9, 25.7, 25.3], "r²SCAN": [21.4, 26.7, 26.1], "PBEsol": [22.2, 27.6, 26.0], "LDA": [20.9, 25.8, 24.3], "HSE06": [20.4, 25.5, 25.1]}, "mean_optical_permittivity": {"r²SCAN+rVV10": 5.19, "r²SCAN": 5.17, "PBEsol": 5.68, "LDA": 5.68, "HSE06": 4.8}, "e33_C_per_m2": {"r²SCAN+rVV10": -1.78, "r²SCAN": -1.6, "PBEsol": -1.68, "LDA": -1.91, "HSE06": -1.52}, "e31_C_per_m2": {"r²SCAN+rVV10": -1.55, "r²SCAN": -1.78, "PBEsol": -1.45, "LDA": -1.16, "HSE06": -1.84}, "e32_C_per_m2": {"r²SCAN+rVV10": -1.76, "r²SCAN": -1.74, "PBEsol": -1.67, "LDA": -1.61, "HSE06": -1.66}, "e15_C_per_m2": {"r²SCAN+rVV10": -0.23, "r²SCAN": -0.27, "PBEsol": -0.23, "LDA": -0.17, "HSE06": -0.29}, "e24_C_per_m2": {"r²SCAN+rVV10": 0.7, "r²SCAN": 0.7, "PBEsol": 0.75, "LDA": 0.75, "HSE06": 0.62}, "d33_pm_per_V": {"r²SCAN+rVV10": -3.4, "r²SCAN": -2.6, "PBEsol": -3.3, "LDA": -4.3, "HSE06": -2.3}, "d31_pm_per_V": {"r²SCAN+rVV10": -2.0, "r²SCAN": -3.2, "PBEsol": -1.8, "LDA": -0.5, "HSE06": -3.6}, "d32_pm_per_V": {"r²SCAN+rVV10": -2.7, "r²SCAN": -2.5, "PBEsol": -2.7, "LDA": -2.5, "HSE06": -2.2}, "d15_pm_per_V": {"r²SCAN+rVV10": -2.5, "r²SCAN": -3.2, "PBEsol": -2.6, "LDA": -1.7, "HSE06": -3.4}, "d24_pm_per_V": {"r²SCAN+rVV10": 7.7, "r²SCAN": 7.9, "PBEsol": 8.9, "LDA": 8.5, "HSE06": 6.7}, "d33f_pm_per_V": {"r²SCAN+rVV10": -4.9, "r²SCAN": -4.3, "PBEsol": -4.78, "LDA": -5.33, "HSE06": -3.94}, "C11_C22_C33_GPa": {"r²SCAN+rVV10": [383, 387, 364], "r²SCAN": [363, 387, 371], "PBEsol": [371, 373, 351], "LDA": [405, 390, 358], "HSE06": [361, 401, 386]}, "C23_C13_C12_GPa": {"r²SCAN+rVV10": [124, 112, 151], "r²SCAN": [124, 105, 141], "PBEsol": [123, 113, 149], "LDA": [130, 129, 169], "HSE06": [128, 103, 140]}, "C44_C55_C66_GPa": {"r²SCAN+rVV10": [90, 93, 131], "r²SCAN": [88, 86, 125], "PBEsol": [84, 87, 124], "LDA": [89, 96, 134], "HSE06": [92, 86, 126]}, "Hill_bulk_and_shear_moduli_GPa": {"r²SCAN+rVV10": [212, 111], "r²SCAN": [206, 108], "PBEsol": [207, 105], "LDA": [222, 111], "HSE06": [209, 111]}, "gap_eV": {"r²SCAN+rVV10": 1.73, "r²SCAN": 1.7, "PBEsol": 1.39, "LDA": 1.36, "HSE06": 2.34}, "lattice_constants_A": {"r²SCAN+rVV10": [5.26, 5.051, 5.064], "r²SCAN": [5.274, 5.062, 5.08], "PBEsol": [5.248, 5.043, 5.054], "LDA": [5.204, 5.007, 5.012], "HSE06": [5.26, 5.052, 5.07]}, "what_explains_them_in_r²SCAN+rVV10": {"volume_per_cation_site_A3": 33.63, "density_g_per_cm3": 7.137, "by_element": {"Hf": {"coordination": 6.8, "bond_A": 2.133, "bader_charge_e": 2.73, "mean_born_charge_e": 5.31, "shift_against_O_pm_per_MV_per_cm": 0.76, "shift_against_O_pm_per_percent_of_strain": -1.18}, "Zr": {"coordination": 6.6, "bond_A": 2.145, "bader_charge_e": 2.64, "mean_born_charge_e": 5.28, "shift_against_O_pm_per_MV_per_cm": 0.84, "shift_against_O_pm_per_percent_of_strain": -1.31}, "O": {"coordination": 3.4, "bond_A": 2.14, "bader_charge_e": -1.35, "mean_born_charge_e": -2.69}}, "largest_shear_stress_that_the_held_shape_leaves_GPa": 0.2, "anions'_mean_polar_shift_A": 0.297, "vacancies'_and_guest_anions'_sites": [{"what": "anion vacancy", "bonded_sites": ["Zr", "Zr", "Zr", "Zr"]}], "effective_polar_frequency_per_cm": 311, "ions'_part_of_the_permittivity_33": {"linear": 20.2, "between fields of ±1 MV/cm": 20.2}, "with_the_ions_clamped": {"e33_C_per_m2": 0.65, "C33_GPa": 421}, "ions'_part_of_e33_C_per_m2": {"linear": -2.44, "between strains of ±0.5%": -2.44}}}, "tetragonal (P4₂/nmc)": {"mean_static_permittivity": {"r²SCAN+rVV10": 53.7, "r²SCAN": 64.3, "PBEsol": 57.8, "LDA": 44.2, "HSE06": 56.2}, "static_permittivity's_principal_values": {"r²SCAN+rVV10": [18.1, 69.0, 74.0], "r²SCAN": [18.0, 85.2, 89.7], "PBEsol": [19.4, 74.2, 79.9], "LDA": [19.8, 54.4, 58.6], "HSE06": [18.2, 73.9, 76.5]}, "mean_optical_permittivity": {"r²SCAN+rVV10": 5.21, "r²SCAN": 5.17, "PBEsol": 5.71, "LDA": 5.75, "HSE06": 4.83}, "Hill_bulk_and_shear_moduli_GPa": {"r²SCAN+rVV10": [198, 75]}, "gap_eV": {"r²SCAN+rVV10": 1.61, "r²SCAN": 1.62, "PBEsol": 1.29, "LDA": 1.14, "HSE06": 2.29}, "lattice_constants_A": {"r²SCAN+rVV10": [5.19, 5.071, 5.071], "r²SCAN": [5.215, 5.082, 5.082], "PBEsol": [5.171, 5.061, 5.061], "LDA": [5.105, 5.022, 5.022], "HSE06": [5.192, 5.068, 5.068]}, "share_of_Hf_and_Zr_with_eight_bonds_of_those_that_vacancies_allow": {"r²SCAN+rVV10": 1.0, "r²SCAN": 1.0, "PBEsol": 1.0, "LDA": 1.0, "HSE06": 1.0}, "what_explains_them_in_r²SCAN+rVV10": {"volume_per_cation_site_A3": 33.36, "density_g_per_cm3": 7.194, "by_element": {"Hf": {"coordination": 6.6, "bond_A": 2.141, "bader_charge_e": 2.74, "mean_born_charge_e": 5.42, "shift_against_O_pm_per_MV_per_cm": 2.78}, "Zr": {"coordination": 6.6, "bond_A": 2.155, "bader_charge_e": 2.65, "mean_born_charge_e": 5.34, "shift_against_O_pm_per_MV_per_cm": 2.58}, "O": {"coordination": 3.3, "bond_A": 2.151, "bader_charge_e": -1.36, "mean_born_charge_e": -2.72}}, "largest_shear_stress_that_the_held_shape_leaves_GPa": 0.2, "anions'_mean_tetragonal_shift_along_a_b_c_A": [0.26, 0.0, 0.0], "vacancies'_and_guest_anions'_sites": [{"what": "anion vacancy", "bonded_sites": ["Zr", "Zr", "Zr", "Zr"]}], "effective_polar_frequency_per_cm": 195, "ions'_part_of_the_permittivity_33": {"linear": 66.1, "between fields of ±1 MV/cm": 65.7}}}, "monoclinic (P2₁/c)": {"mean_static_permittivity": {"r²SCAN+rVV10": 19.2, "r²SCAN": 19.4, "PBEsol": 20.0, "LDA": 19.1, "HSE06": 18.6}, "static_permittivity's_principal_values": {"r²SCAN+rVV10": [15.5, 20.1, 21.9], "r²SCAN": [15.9, 20.3, 22.1], "PBEsol": [16.3, 20.8, 23.0], "LDA": [15.4, 19.9, 21.9], "HSE06": [15.6, 19.1, 21.0]}, "mean_optical_permittivity": {"r²SCAN+rVV10": 5.0, "r²SCAN": 4.96, "PBEsol": 5.43, "LDA": 5.45, "HSE06": 4.61}, "Hill_bulk_and_shear_moduli_GPa": {"r²SCAN+rVV10": [164, 94]}, "gap_eV": {"r²SCAN+rVV10": 1.62, "r²SCAN": 1.61, "PBEsol": 1.22, "LDA": 1.17, "HSE06": 2.28}, "lattice_constants_A": {"r²SCAN+rVV10": [5.268, 5.115, 5.224], "r²SCAN": [5.313, 5.143, 5.216], "PBEsol": [5.279, 5.118, 5.206], "LDA": [5.22, 5.073, 5.176], "HSE06": [5.313, 5.144, 5.192]}, "what_explains_them_in_r²SCAN+rVV10": {"angles_deg": [90.0, 90.0, 99.1], "volume_per_cation_site_A3": 34.75, "density_g_per_cm3": 6.907, "by_element": {"Hf": {"coordination": 6.8, "bond_A": 2.13, "bader_charge_e": 2.72, "mean_born_charge_e": 5.25, "shift_against_O_pm_per_MV_per_cm": 0.53}, "Zr": {"coordination": 6.6, "bond_A": 2.139, "bader_charge_e": 2.63, "mean_born_charge_e": 5.21, "shift_against_O_pm_per_MV_per_cm": 0.54}, "O": {"coordination": 3.4, "bond_A": 2.137, "bader_charge_e": -1.35, "mean_born_charge_e": -2.65}}, "vacancies'_and_guest_anions'_sites": [{"what": "anion vacancy", "bonded_sites": ["Zr", "Zr", "Zr", "Zr"]}], "effective_polar_frequency_per_cm": 351, "ions'_part_of_the_permittivity_33": {"linear": 14.9, "between fields of ±1 MV/cm": 15.0}}}}, "changes": {"from": "Hf0.25Zr0.75O2, stress-free", "the polar phase's mean static permittivity": {"r²SCAN+rVV10": 0.1, "r²SCAN": 0.0, "PBEsol": 0.0, "LDA": 0.1, "HSE06": 0.0, "methods_agree_on_the_sign": "too close to tell"}, "the polar phase's e33, in C/m²": {"r²SCAN+rVV10": -0.19, "r²SCAN": -0.17, "PBEsol": -0.18, "LDA": -0.22, "HSE06": -0.14, "methods_agree_on_the_sign": "yes"}, "the polar phase's d33 with its plane clamped, in pm/V": {"r²SCAN+rVV10": -0.75, "r²SCAN": -0.61, "PBEsol": -0.73, "LDA": -0.88, "HSE06": -0.51, "methods_agree_on_the_sign": "yes"}, "the tetragonal phase's mean static permittivity": {"r²SCAN+rVV10": 0.2, "r²SCAN": -0.9, "PBEsol": 1.2, "LDA": 1.4, "HSE06": -0.7, "methods_agree_on_the_sign": "no"}, "the monoclinic phase's mean static permittivity": {"r²SCAN+rVV10": 0.1, "r²SCAN": -0.1, "PBEsol": 0.0, "LDA": 0.1, "HSE06": -0.1, "methods_agree_on_the_sign": "too close to tell"}}, "r²SCAN+rVV10_structure_of_the_polar_phase": {"cell_A": [[10.519, 0.0, 0.0], [0.0, 10.101, 0.0], [0.0, 0.0, 10.128]], "fractional_positions": {"Hf": "0.9835 0.9896 0.0006; 0.0163 0.7592 0.2498; 0.7345 0.2593 0.4998; 0.5166 0.7596 0.7498; 0.5159 0.7585 0.2494; 0.4830 0.4920 0.9995; 0.2659 0.9908 0.2495; 0.2335 0.7593 0.0014", "Zr": "0.9847 0.9922 0.5004; 0.0154 0.7585 0.7503; 0.9866 0.4903 0.9992; 0.9840 0.4912 0.5004; 0.0134 0.2589 0.7531; 0.0157 0.2569 0.2493; 0.7662 0.9914 0.7505; 0.7653 0.9911 0.2503; 0.7341 0.7573 0.0005; 0.7345 0.7587 0.4998; 0.7654 0.4912 0.7500; 0.7660 0.4914 0.2493; 0.7342 0.2585 0.0005; 0.4840 0.9901 0.0012; 0.4849 0.9915 0.4998; 0.4850 0.4918 0.4992; 0.5154 0.2588 0.7495; 0.5150 0.2588 0.2501; 0.2656 0.9917 0.7510; 0.2346 0.7596 0.4989; 0.2676 0.4943 0.7488; 0.2662 0.4922 0.2484; 0.2336 0.2566 0.9985; 0.2336 0.2588 0.5012", "O": "0.8674 0.8538 0.8753; 0.8835 0.8557 0.6248; 0.8673 0.8549 0.3741; 0.8839 0.8545 0.1250; 0.9379 0.5857 0.8146; 0.8156 0.5893 0.5675; 0.9338 0.5904 0.3176; 0.8153 0.5872 0.0649; 0.8679 0.3551 0.8744; 0.8817 0.3549 0.6232; 0.8661 0.3549 0.3743; 0.8839 0.3548 0.1242; 0.9352 0.0862 0.8201; 0.8159 0.0902 0.5681; 0.9342 0.0891 0.3176; 0.8157 0.0877 0.0673; 0.6160 0.8941 0.8744; 0.6334 0.8943 0.6247; 0.6160 0.8933 0.3742; 0.6324 0.8931 0.1253; 0.6853 0.6618 0.8167; 0.5652 0.6611 0.5695; 0.6829 0.6604 0.3175; 0.5654 0.6595 0.0694; 0.6149 0.3947 0.8749; 0.6341 0.3941 0.6241; 0.6172 0.3939 0.3747; 0.6326 0.3949 0.1239; 0.6846 0.1613 0.8177; 0.5666 0.1612 0.5678; 0.6846 0.1604 0.3194; 0.5660 0.1598 0.0685; 0.3663 0.8536 0.8747; 0.3842 0.8556 0.6254; 0.3670 0.8555 0.3736; 0.3823 0.8531 0.1254; 0.4368 0.5909 0.8185; 0.3152 0.5895 0.5660; 0.4336 0.5901 0.3174; 0.3169 0.5905 0.0673; 0.3618 0.3595 0.8747; 0.3841 0.3559 0.6237; 0.3663 0.3558 0.3738; 0.3843 0.3560 0.1235; 0.4335 0.0904 0.8197; 0.3165 0.0897 0.5685; 0.4338 0.0883 0.3167; 0.3145 0.0853 0.0681; 0.1174 0.8947 0.8761; 0.1340 0.8943 0.6253; 0.1170 0.8952 0.3738; 0.1330 0.8946 0.1254; 0.1825 0.6576 0.8241; 0.0663 0.6609 0.5682; 0.1835 0.6614 0.3167; 0.0657 0.6620 0.0693; 0.1321 0.3949 0.6311; 0.1167 0.3949 0.3735; 0.1337 0.3962 0.1159; 0.1843 0.1645 0.8160; 0.0665 0.1614 0.5653; 0.1853 0.1605 0.3163; 0.0653 0.1580 0.0683"}}, "run_times": ["one phase's search with PET-MAD, and its r²SCAN+rVV10 relaxations in our DFT code, 3 runs (96 atoms): 59 to 86 s each on 4 vCPUs (AMD EPYC).", "r²SCAN+rVV10 single points in our DFT code with a vacancy on each distinct site, and relaxations with steps from PET-MAD, 3 runs (95 atoms): 2,212 to 2,633 s each on 4 vCPUs (AMD EPYC).", "r²SCAN+rVV10 relaxations and responses to fields and strains, for 3 phases, in our DFT code (95 atoms): 243 s on one H200.", "the phases relaxed again in r²SCAN, in our DFT code, with steps from PET-MAD (95 atoms): 477 s on 4 vCPUs (AMD EPYC).", "r²SCAN relaxations and responses to fields and strains, for 3 phases, in our DFT code (95 atoms): 151 s on one H200.", "the phases relaxed again in PBEsol, in our DFT code, with steps from PET-MAD (95 atoms): 263 s on 4 vCPUs (AMD EPYC).", "PBEsol relaxations and responses to fields and strains, for 3 phases, in our DFT code (95 atoms): 91 s on one H200.", "the phases relaxed again in LDA, in our DFT code, with steps from PET-MAD (95 atoms): 356 s on 4 vCPUs (AMD EPYC).", "LDA relaxations and responses to fields and strains, for 3 phases, in our DFT code (95 atoms): 90 s on one H200.", "HSE06 relaxations and responses to fields and strains, for 3 phases, in our DFT code (95 atoms): 432 s on one H200."]}